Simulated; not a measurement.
{"material": "amorphous SiO₂/largely crystalline HfO₂ with an oxide layer of 75% Dy and 25% Sn", "family": "dipole layers between amorphous silica and largely crystalline hafnia", "design": {"dopant": "Dy", "codopant": "Sn", "share": 25}, "added_cations_1e14_per_cm2": {"Dy": 5.44, "Sn": 1.81}, "method": "Learned potentials made this structure. NEP89 quenched the two films, and PET-MAD relaxed them, and then, with every mass set to 25 u, melted the middle of the stack at 5000 K, held it at 3200 K for 4.5 ps, cooled it to 1400 K in 9 ps and then to 100 K, and relaxed it. r²SCAN in our DFT code at 500 eV (PAW, Γ point, dipole correction) then relaxed it for up to 12 steps, towards 0.12 eV/Å. Atoms tagged 0 stayed where the potentials put them, and those tagged 2 moved as one body. The undoped stacks' and crystalline oxides' values were calculated beforehand in our DFT code, with the same PAW files. A threshold shift is the vacuum step of a blank, which is the same stack with a layer of HfO₂, less this stack's. The learned potential is poor for open 4f shells, so it melted Y in place of Dy, and only the DFT relaxation tells the two apart. There Dy is trivalent, with its 4f electrons held in the core, so their levels are left out of the gap.", "check_against_measurements": "This method missed its check: for six elements, differences between mean shifts were 0.32 V off, where 0.25 was allowed and predicting no change gives 0.44. That supports a large change's direction, and not its size. The other quantities are unchecked. Measured with Dy alone, in other stacks: about −0.25 V from a 1 nm cap, of which an unknown share reached the interface (Van Elshocht et al., Journal of Vacuum Science and Technology B 27, 209, 2009). No measured shift was compared for Sn.", "limits": "There is no silicon channel, gate metal or fixed charge, and the layer was put at the interface by hand. The potentials have no explicit long-range electrostatics. PET-MAD's energies favour large dipoles more than r²SCAN's do, so it probably exaggerates differences between layers. The slab's free faces can set its gap. The melt's height is fixed by an assumed volume for each oxide, which the added thickness mostly repeats.", "note": "This is one small glass. Its step scatters from glass to glass by 0.6 to 1.2 V, depending on the layer, so only the mean of many is a prediction. A state's shares are as our DFT code divides it among the atoms, and another division would give other shares.", "caution": "Some of these results are doubtful; see the notes after them.", "zero_of_the_shifts": "The blank only adds HfO₂ to HfO₂, which should shift nothing, yet its vacuum step lies 0.26 ± 0.05 V from that of the stack with no layer, for an unknown cause. So the zero of these shifts is unsure by about that much, and those from the blank were mostly more negative than the measured ones. This layer's mean shift is negative from the blank and positive from the stack with no layer, so the calculation doesn't show which way it moves a threshold.", "threshold_shift_of_all_cells_V": {"mean": -0.245, "standard_error": 0.073, "cells": 123, "mean_from_the_stack_with_no_layer": 0.01}, "r2SCAN": {"vacuum_step_hafnia_less_silica_eV": -1.906, "slab_gap_eV": 3.098, "highest_filled_state_shares": {"Si": 0.02, "O": 0.95, "Hf": 0.01, "Sn": 0.0, "Dy": 0.02}, "lowest_empty_state_shares": {"Si": 0.03, "O": 0.59, "Hf": 0.03, "Sn": 0.33, "Dy": 0.02}, "threshold_shift_V": 0.51, "largest_force_left_eV_per_angstrom": 0.094, "dopants": {"Dy": {"effective_coordination_number": 5.37, "oxygen_bond_angstrom": 2.258, "share_of_its_oxygens_on_Si": 0.32, "share_of_its_oxygens_on_Hf": 0.72}, "Sn": {"effective_coordination_number": 4.22, "oxygen_bond_angstrom": 2.003, "share_of_its_oxygens_on_Si": 0.5, "share_of_its_oxygens_on_Hf": 0.38}}, "Si_O_Si_bridges": 41, "oxygens_on_one_Si": 14, "O_O_bonds": 0}, "structure_from_the_learned_potentials": {"cell_angstrom": [10.5, 10.5, 29.0], "elements": "Si O O Si O O O O O O O O O O Si O O O O Si O Si O Si O O O Si O O Si O Si Si O O O O O Si O O Si Si Si Si Si O O O O O O Si Si O O O Si Si Si Si O O O O O O Si Si O O O O Hf O O Hf Hf O O Hf O O O O O Hf Hf O O Hf Hf O O Hf O O O O O Hf O O O Hf Hf Hf O O Hf O O O Hf O O O O O O O O Hf O Hf Hf Hf Hf O O O O O O O O Hf Hf Hf Hf O O O O O O O O Sn Dy Sn O O Dy O Dy Dy O O O Dy O O Dy", "tags": "100111110011010010000000101011011001100100010100000110010011110011111001221221222221111112221121211121212221121212221122112211212111221212221111111111111111111111111", "positions_angstrom": [[5.06, 4.864, 9.888], [6.033, 1.217, 6.406], [3.886, 8.082, 8.722], [4.83, 6.52, 12.514], [0.744, 1.171, 12.122], [1.028, 3.272, 10.551], [10.426, 0.839, 9.574], [6.267, 3.845, 10.32], [4.447, 2.524, 8.133], [1.002, 2.716, 5.37], [3.539, 4.235, 10.011], [7.916, 1.995, 11.343], [8.086, 0.843, 8.092], [1.472, 7.777, 9.849], [3.244, 1.565, 8.663], [6.092, 9.52, 7.939], [1.689, 5.647, 11.425], [9.304, 9.105, 8.141], [6.905, 5.936, 6.135], [1.547, 9.244, 5.973], [5.449, 5.414, 8.385], [9.769, 4.477, 8.602], [0.288, 3.91, 7.502], [2.596, 6.413, 6.096], [6.548, 0.031, 12.326], [10.462, 9.365, 5.694], [8.22, 10.03, 10.282], [6.982, 0.121, 7.109], [5.195, 5.242, 13.456], [4.973, 6.106, 10.952], [2.14, 1.703, 5.984], [8.332, 4.558, 11.867], [7.176, 4.511, 16.489], [4.805, 9.402, 8.91], [7.857, 9.764, 6.04], [8.828, 3.463, 9.442], [4.308, 9.97, 13.191], [8.753, 5.523, 7.912], [1.642, 5.239, 5.498], [2.297, 4.162, 11.115], [5.622, 3.816, 6.234], [9.032, 7.354, 6.078], [8.516, 5.862, 6.348], [8.002, 0.417, 11.59], [4.952, 2.414, 6.582], [1.009, 1.617, 10.626], [9.152, 8.893, 6.506], [4.192, 6.049, 6.077], [2.104, 0.169, 5.432], [2.278, 7.878, 5.391], [9.487, 4.816, 5.487], [2.572, 1.427, 10.124], [0.725, 7.069, 13.708], [5.515, 5.344, 6.749], [2.284, 7.912, 8.474], [5.143, 9.446, 10.508], [2.138, 6.531, 7.651], [2.01, 1.713, 7.62], [9.138, 10.49, 9.014], [2.24, 6.898, 14.21], [0.61, 6.612, 10.62], [7.833, 3.544, 10.75], [3.814, 0.082, 8.5], [1.738, 9.137, 7.577], [10.495, 5.558, 9.58], [9.024, 10.417, 12.709], [3.398, 7.129, 13.047], [8.995, 8.13, 17.394], [5.318, 9.381, 12.109], [0.465, 4.179, 5.912], [3.65, 2.209, 5.635], [7.699, 5.293, 15.193], [7.418, 10.074, 23.564], [2.17, 3.063, 23.581], [7.595, 4.749, 19.456], [2.171, 10.068, 23.569], [4.614, 6.56, 23.63], [2.213, 8.481, 19.506], [6.043, 3.064, 22.09], [9.858, 3.067, 23.627], [7.418, 3.071, 23.557], [0.798, 10.069, 22.098], [9.86, 6.571, 23.621], [2.41, 7.983, 15.364], [8.197, 3.721, 17.512], [8.814, 3.086, 19.789], [3.327, 2.719, 18.635], [4.38, 2.316, 16.902], [5.053, 6.685, 17.88], [2.17, 6.571, 23.58], [4.614, 3.058, 23.625], [0.8, 3.07, 22.106], [2.231, 4.614, 19.399], [10.346, 5.888, 16.058], [10.183, 4.818, 21.812], [5.076, 9.996, 18.38], [2.207, 8.316, 21.618], [0.994, 10.022, 20.034], [6.504, 10.15, 19.935], [3.837, 8.214, 18.357], [7.455, 8.318, 21.613], [10.416, 6.642, 17.878], [10.181, 8.32, 21.806], [1.357, 6.528, 19.782], [2.21, 4.821, 21.625], [8.713, 8.319, 23.195], [3.462, 1.311, 23.203], [7.361, 1.554, 19.464], [10.406, 2.552, 16.175], [7.456, 4.826, 21.609], [2.196, 1.249, 19.525], [4.613, 10.061, 23.628], [9.044, 6.22, 19.33], [9.86, 10.069, 23.621], [8.71, 1.318, 23.192], [7.453, 1.319, 21.606], [2.865, 3.176, 15.773], [6.393, 9.702, 15.259], [10.182, 1.322, 21.808], [4.927, 1.312, 21.806], [6.256, 6.495, 19.901], [2.915, 3.506, 12.465], [4.932, 4.815, 21.815], [3.462, 8.31, 23.203], [0.794, 4.526, 17.961], [0.95, 4.232, 15.705], [8.71, 4.818, 23.195], [10.054, 2.623, 18.183], [6.044, 10.064, 22.095], [1.028, 2.95, 19.973], [7.988, 1.964, 14.425], [8.875, 0.886, 18.257], [2.206, 1.323, 21.618], [4.93, 8.312, 21.812], [3.554, 10.256, 19.679], [7.42, 6.57, 23.574], [6.914, 5.766, 17.586], [0.801, 6.569, 22.103], [6.049, 6.565, 22.1], [3.465, 4.812, 23.208], [10.034, 8.695, 13.291], [3.678, 5.384, 18.384], [6.328, 8.489, 17.868], [2.496, 5.366, 14.734], [1.002, 1.131, 17.976], [5.778, 7.879, 12.609], [8.578, 7.719, 14.023], [4.0, 0.266, 16.774], [10.454, 10.004, 14.861], [6.422, 0.898, 14.284], [10.314, 9.995, 17.016], [3.888, 3.883, 14.117], [5.726, 3.777, 16.442], [5.14, 7.175, 15.96], [7.314, 7.659, 15.799], [0.102, 3.902, 13.965], [10.076, 1.658, 13.945], [9.229, 5.546, 13.512], [1.024, 8.34, 17.901], [10.062, 7.409, 11.568], [6.249, 3.217, 19.957], [4.144, 9.114, 15.201], [4.851, 2.071, 14.642], [5.926, 1.353, 18.012], [7.774, 8.121, 19.406]]}, "structure_after_r2SCAN": {"cell_angstrom": [10.5, 10.5, 29.0], "elements": "Si O O Si O O O O O O O O O O Si O O O O Si O Si O Si O O O Si O O Si O Si Si O O O O O Si O O Si Si Si Si Si O O O O O O Si Si O O O Si Si Si Si O O O O O O Si Si O O O O Hf O O Hf Hf O O Hf O O O O O Hf Hf O O Hf Hf O O Hf O O O O O Hf O O O Hf Hf Hf O O Hf O O O Hf O O O O O O O O Hf O Hf Hf Hf Hf O O O O O O O O Hf Hf Hf Hf O O O O O O O O Sn Dy Sn O O Dy O Dy Dy O O O Dy O O Dy", "tags": "100111110011010010000000101011011001100100010100000110010011110011111001221221222221111112221121211121212221121212221122112211212111221212221111111111111111111111111", "positions_angstrom": [[5.095, 4.876, 9.88], [6.033, 1.217, 6.406], [3.886, 8.082, 8.722], [5.125, 6.636, 12.38], [0.715, 0.714, 11.994], [1.043, 3.13, 10.822], [10.491, 0.864, 9.457], [6.281, 3.834, 10.313], [4.447, 2.524, 8.133], [1.002, 2.716, 5.37], [3.565, 4.269, 10.078], [7.986, 2.121, 11.386], [8.086, 0.843, 8.092], [1.507, 7.752, 9.864], [3.244, 1.565, 8.663], [6.092, 9.52, 7.939], [1.692, 5.58, 11.476], [9.304, 9.105, 8.141], [6.905, 5.936, 6.135], [1.547, 9.244, 5.973], [5.449, 5.414, 8.385], [9.769, 4.477, 8.602], [0.288, 3.91, 7.502], [2.596, 6.413, 6.096], [6.515, 0.222, 12.245], [10.462, 9.365, 5.694], [8.398, 10.104, 10.376], [6.982, 0.121, 7.109], [5.498, 5.347, 13.309], [5.172, 6.184, 10.837], [2.14, 1.703, 5.984], [8.381, 4.701, 11.785], [7.622, 4.678, 16.247], [4.805, 9.402, 8.91], [7.857, 9.764, 6.04], [8.838, 3.46, 9.43], [4.319, 9.918, 13.139], [8.753, 5.523, 7.912], [1.642, 5.239, 5.498], [2.344, 4.103, 11.204], [5.622, 3.816, 6.234], [9.032, 7.354, 6.078], [8.516, 5.862, 6.348], [8.016, 0.545, 11.607], [4.952, 2.414, 6.582], [1.043, 1.479, 10.617], [9.152, 8.893, 6.506], [4.192, 6.049, 6.077], [2.104, 0.169, 5.432], [2.278, 7.878, 5.391], [9.487, 4.816, 5.487], [2.611, 1.43, 10.135], [1.157, 7.598, 13.449], [5.515, 5.344, 6.749], [2.284, 7.912, 8.474], [5.188, 9.489, 10.479], [2.138, 6.531, 7.651], [2.01, 1.713, 7.62], [9.174, 10.51, 8.989], [2.58, 7.111, 14.004], [0.674, 6.557, 10.601], [7.859, 3.639, 10.736], [3.814, 0.082, 8.5], [1.738, 9.137, 7.577], [10.59, 5.482, 9.565], [8.866, 10.696, 12.925], [3.677, 7.221, 12.798], [9.464, 8.313, 17.201], [5.391, 9.465, 12.072], [0.465, 4.179, 5.912], [3.65, 2.209, 5.635], [8.088, 5.532, 14.975], [7.937, 10.226, 23.319], [2.689, 3.215, 23.336], [8.086, 4.914, 19.2], [2.689, 10.22, 23.324], [5.132, 6.712, 23.385], [2.707, 8.636, 19.261], [6.562, 3.215, 21.845], [10.376, 3.219, 23.382], [7.936, 3.223, 23.312], [1.316, 10.221, 21.853], [10.378, 6.722, 23.376], [2.854, 8.001, 15.292], [8.671, 3.899, 17.262], [9.307, 3.246, 19.534], [3.808, 2.927, 18.462], [4.827, 2.509, 16.718], [5.523, 6.847, 17.642], [2.689, 6.722, 23.335], [5.133, 3.21, 23.38], [1.318, 3.222, 21.862], [2.688, 4.77, 19.154], [10.768, 6.122, 15.815], [10.702, 4.97, 21.567], [5.561, 10.172, 18.175], [2.725, 8.468, 21.373], [1.498, 10.18, 19.788], [7.007, 10.31, 19.697], [4.308, 8.408, 18.074], [7.973, 8.47, 21.368], [10.887, 6.828, 17.647], [10.7, 8.471, 21.561], [1.83, 6.694, 19.554], [2.728, 4.973, 21.38], [9.231, 8.47, 22.95], [3.981, 1.463, 22.958], [7.855, 1.715, 19.213], [10.853, 2.683, 15.941], [7.975, 4.978, 21.364], [2.706, 1.403, 19.281], [5.132, 10.213, 23.383], [9.531, 6.376, 19.096], [10.378, 10.22, 23.376], [9.228, 1.47, 22.947], [7.972, 1.471, 21.361], [3.264, 3.43, 15.666], [6.733, 9.892, 15.154], [10.701, 1.474, 21.563], [5.445, 1.464, 21.561], [6.759, 6.657, 19.677], [3.065, 3.453, 12.506], [5.45, 4.966, 21.57], [3.981, 8.462, 22.958], [1.244, 4.702, 17.709], [1.286, 4.438, 15.445], [9.228, 4.97, 22.95], [10.552, 2.782, 17.954], [6.563, 10.216, 21.85], [1.509, 3.09, 19.732], [8.283, 2.317, 14.591], [9.367, 1.044, 18.024], [2.725, 1.475, 21.373], [5.449, 8.464, 21.567], [4.066, 10.409, 19.494], [7.938, 6.722, 23.329], [7.385, 5.928, 17.373], [1.319, 6.721, 21.858], [6.568, 6.716, 21.855], [3.984, 4.964, 22.963], [10.375, 9.081, 13.079], [4.142, 5.581, 18.201], [6.789, 8.641, 17.66], [2.73, 5.522, 14.413], [1.498, 1.299, 17.744], [6.054, 8.003, 12.499], [8.994, 8.012, 13.871], [4.373, 0.481, 16.669], [10.78, 10.277, 14.683], [6.879, 1.088, 14.224], [10.777, 10.17, 16.828], [4.225, 4.008, 13.982], [6.151, 3.983, 16.259], [5.595, 7.319, 15.742], [7.771, 7.851, 15.619], [0.306, 4.106, 13.769], [10.268, 1.918, 13.857], [9.501, 5.823, 13.224], [1.501, 8.516, 17.682], [10.092, 7.314, 11.524], [6.75, 3.374, 19.714], [4.5, 9.263, 15.172], [5.231, 2.215, 14.492], [6.411, 1.519, 17.767], [8.251, 8.272, 19.172]]}, "notes_on_the_results": {"known_limit": "Where our DFT code holds a lanthanide's 4f shell in the core, it uses pslibrary's PAW files with an added f projector. That projector was set by agreement with VASP, so a repeat in VASP isn't wholly independent. "}, "run_times": ["melt and quench of 2 cells with the learned potential PET-MAD, 64 runs (165 atoms): 2,145 to 5,283 s each on 4 vCPUs (AMD EPYC, Intel Xeon).", "r²SCAN relaxation in our DFT code, 126 runs (165 atoms): 118 to 1,327 s each on 16 vCPUs (AMD EPYC, Intel Xeon).", "HSE06 single point in our DFT code, 4 runs (165 atoms): 868 to 1,175 s each on 16 vCPUs (AMD EPYC, Intel Xeon)."]}